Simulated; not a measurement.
{"material": "amorphous Co₆₀Fe₂₁Nb₁₂Ta₇", "nominal_atomic_percent": {"Co": 60.0, "Fe": 21.0, "Nb": 12.0, "Ta": 7.0}, "how_its_cells_were_made": "The learned potential PET-OMat-S 1.0 cooled 4 melts of about 100 atoms (starting temperature 1700 to 1900 K) at 15 to 120 K/ps, with its pressure corrected to DFT's, to 45% of their starting temperature, and then to 300 K in a few ps. VASP, in r²SCAN at one k-point, with collinear spin from a ferromagnetic start, then relaxed each glass's atoms and volume at 0 K. So fast a quench leaves more disorder than a real glass has, and the composition may really crystallise or unmix.", "cell": "Number 1 of 3. One cell's values scatter about the glass's.", "atoms_in_the_cell": {"Co": 61, "Fe": 21, "Nb": 12, "Ta": 7}, "structure": {"method": "A learned potential's quench, relaxed in r²SCAN by VASP.", "cubic_cell_side_angstrom": 10.787, "positions_angstrom": {"Co": [[6.43, 8.66, 0.68], [6.3, 6.85, 7.64], [10.06, 5.71, 2.15], [2.89, 0.81, 2.51], [6.01, 4.77, 3.12], [4.6, 4.81, 8.62], [7.52, 1.15, 9.89], [3.56, 7.98, 3.27], [5.21, 7.03, 1.97], [10.67, 9.4, 0.37], [7.64, 7.22, 9.73], [8.61, 1.58, 1.97], [3.93, 3.09, 2.87], [6.01, 2.92, 10.23], [9.21, 0.56, 8.19], [2.96, 6.83, 1.18], [4.39, 1.66, 0.9], [8.43, 0.28, 5.85], [5.23, 6.64, 10.1], [7.76, 2.58, 6.09], [8.94, 7.6, 0.81], [6.83, 0.27, 7.75], [5.31, 3.26, 4.97], [6.28, 2.9, 1.78], [10.02, 2.07, 6.74], [1.4, 1.87, 5.8], [0.54, 7.11, 0.66], [2.25, 10.15, 6.43], [0.37, 0.74, 2.02], [6.87, 4.93, 9.27], [9.02, 8.76, 4.87], [5.09, 9.56, 7.0], [0.81, 3.73, 7.05], [8.33, 9.73, 9.98], [3.05, 9.81, 8.61], [8.45, 4.08, 2.49], [10.12, 7.47, 6.66], [3.83, 2.31, 9.42], [10.01, 7.84, 9.36], [6.89, 4.76, 6.83], [0.24, 9.92, 8.75], [10.29, 8.15, 2.74], [10.09, 10.41, 3.83], [3.29, 3.14, 7.04], [5.28, 1.03, 3.19], [7.91, 6.84, 5.85], [0.09, 4.3, 4.11], [3.99, 0.87, 7.14], [9.83, 6.46, 4.5], [5.96, 0.84, 5.53], [7.21, 2.41, 3.85], [9.55, 4.72, 6.28], [1.25, 4.98, 0.32], [1.49, 2.44, 3.37], [8.65, 6.09, 7.99], [2.74, 6.26, 9.68], [0.88, 5.94, 5.84], [7.52, 0.12, 3.73], [2.0, 4.4, 2.34], [1.72, 8.34, 9.89], [3.88, 5.52, 3.44]], "Fe": [[1.47, 0.16, 4.27], [2.93, 7.06, 5.41], [7.78, 4.68, 4.67], [6.06, 9.16, 3.02], [6.08, 8.77, 9.06], [4.36, 10.0, 1.62], [2.57, 5.47, 7.3], [0.85, 8.53, 4.9], [10.68, 10.45, 6.31], [4.61, 5.11, 6.21], [6.52, 0.46, 1.22], [0.04, 3.25, 9.59], [6.8, 9.23, 5.43], [2.29, 3.96, 9.17], [3.53, 1.72, 4.84], [1.41, 8.12, 7.47], [2.49, 4.2, 4.96], [2.29, 10.67, 10.72], [10.52, 3.27, 1.59], [3.97, 8.52, 10.57], [8.27, 3.09, 0.28]], "Nb": [[8.33, 8.9, 7.56], [8.67, 3.32, 8.44], [3.98, 7.52, 7.77], [4.0, 9.85, 4.64], [9.78, 2.08, 4.25], [1.4, 6.49, 3.31], [8.66, 9.85, 1.8], [5.53, 7.07, 4.86], [4.18, 4.51, 0.65], [1.76, 9.23, 2.12], [1.97, 2.4, 0.55], [5.76, 2.64, 7.68]], "Ta": [[7.81, 7.17, 3.11], [9.43, 5.37, 10.51], [0.4, 5.79, 8.52], [5.07, 0.19, 9.7], [10.17, 1.02, 10.5], [1.56, 1.39, 8.37], [6.96, 5.54, 0.89]]}}, "density": {"method": "The volume that VASP's r²SCAN gave after the learned potential's quench.", "known_error": "Against 31 measured amorphous metals it was 3% high on average, and its root-mean-square error in a change was 9%.", "g_per_cm3": 9.46}}